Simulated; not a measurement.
{"step": "SiHCl* → SiCl* + H*", "face": "Ir(111)", "about": "Part of a network of reactions for the thermal atomic layer deposition of Ir on itself. The slab was cut from the crystal at rev-vdW-DF2's lattice (a = 3.859 Å), and is 11.1 Å thick, with its lowest 67% of atoms held. In rev-vdW-DF2's tests of this slab with Cl, CO and an adatom, a finer k-mesh than the energies' moved an energy of adsorption by up to 0.02 eV (1.0%), a wider cell (where the site was the same) by 0.05 eV (2.3%), and more held layers by 0.06 eV (2.9%), where the percentages are of those energies' mean size.", "method": "Plane-wave PAW DFT in our DFT code. rev-vdW-DF2 made the structures and vibrations, from starts that learned potentials proposed, and r²SCAN+rVV10, optB88-vdW and RPBE are single points on those structures. optB88-vdW is close kin to rev-vdW-DF2, so their agreement shows little, and RPBE has no dispersion, so it binds large fragments too weakly. A star marks what is adsorbed. Each fragment is alone in its cell on a clean face, where a film that grows is crowded and rough. Energies are electronic, with no zero-point energy unless they say so. The slab is Ir96, with its lowest 64 atoms held, in a cell of 1.03 nm² by 27.5 Å, with a dipole correction. Its k-mesh is 2×2 shifted for structures and 3×3 shifted for energies, which are extrapolated from a Gaussian smearing of 0.2 eV. Each energy had a search for lower electronic states. rev-vdW-DF2's also tested for a magnet, and the other methods have spin only where it found one. Wavenumbers are with the slab held still, so by the reduced mass the stretch of a bond to one of its atoms is too low, by up to about half where that atom is much the lighter. Reactants and products are each at their lowest found, and apart, from runs that aren't among those timed here. Atoms count as bonded within 1.22 times the sum of their covalent radii plus 0.1 Å, and hollows of different stacking aren't told apart.", "search": "The learned potential PET-MAD began 18 scans and 40 guesses with the bonds half made, and refined the lowest, which it also tried at 24 other places. Another learned potential climbed from 32 copies of the lowest tops. DFT tried 1 of the lowest paths, and a lower one may exist. Moves between sites and conformers are taken to be faster than the step. One calculator jumped between all these structures, which is the likely cause of any warning on its trajectory's energy.", "known_errors": ["Against 15 barriers of small molecules on Ru, Rh, Ir and NiAl, derived from measurements (three are those of functionals that match molecular beams, one of them RPBE), the mean absolute error was 0.41 eV (46% of the mean size) in rev-vdW-DF2, 0.50 (55%) in r²SCAN+rVV10, 0.35 (39%) in optB88-vdW and 0.16 (18%) in RPBE. On average rev-vdW-DF2 put the 7 from the gas 0.56 eV (77%) too low, the 5 splittings on the surface 0.29 eV (31%) too low and the 3 recombinations 0.28 eV (22%) too high. In rev-vdW-DF2, 29 differences between them of over 0.2 eV (0.87 on average) were 58% off, and 86% had the right sign. So rev-vdW-DF2 missed our pass mark (0.2 eV and 25%, with differences under 50% off and 85% right in sign). RPBE met it. Trends between faces are barely tested. No measured case had a halogen, a precursor or a large ligand, or was on Mo or a silicide.", "A random 162 steps were searched again on PET-MAD alone, about three times as hard and from another seed. In rev-vdW-DF2 its top was over 0.1 eV lower (about 14% of a typical barrier) in 24, and that much higher in 11. Only 10 of the lower ones were converged saddles that lead to the products, and those were at most 0.5 eV lower.", "As a test of the program alone, VASP made r²SCAN+rVV10 single points on the same structures for 1099 steps of smaller fragments without spin. Its barriers differed from our DFT code's by a mean 0.004 eV (0.6% of their mean size), and by at most 0.03."], "outcome": "The top is a saddle that was converged on DFT's forces, with a negative curvature along its mode. DFT relaxations from its two sides gave the structures before and after it. Those could stop at 0.05 eV/Å, so either may be a shelf and no true minimum. The saddle's mode hardly changes the reacting Si–H distance, so it's mainly another motion, such as a turn, a slide or an approach to the slab.", "top_above_the_reactants_eV": {"rev-vdW-DF2": 0.2, "r²SCAN+rVV10": 0.23, "optB88-vdW": 0.18, "RPBE": 0.01, "range": "0.22 eV, 142% of their mean size (0.05 eV without RPBE)"}, "reaction_energy_eV": {"rev-vdW-DF2": -0.73, "r²SCAN+rVV10": -0.82, "optB88-vdW": -0.69, "RPBE": -0.88, "range": "0.19 eV, 24% of their mean size (0.13 eV without RPBE)", "signs": "agree"}, "rates": {"about": "By transition-state theory, at kT/h over the highest in free energy of the top and the two sides, with no tunnelling, diffusion or count of equivalent paths. Where two fragments meet, a constant is per site, and is to be multiplied by both coverages. The adsorbate's atoms vibrate harmonically on a rigid slab, with imaginary modes and those under 50 cm⁻¹ raised to that, which understates the entropy of what is loosely bound.", "°C": [200, 300, 400], "forward": {"rev-vdW-DF2_zero_point_change_to_the_top_eV": -0.02, "rev-vdW-DF2_prefactor_over_the_top_at_300_°C_per_s": "4.6e+12", "log10_rate_constant_per_s": {"rev-vdW-DF2": [10.8, 11.1, 11.4], "r²SCAN+rVV10": [10.4, 10.8, 11.1], "optB88-vdW": [11.0, 11.3, 11.5], "RPBE": [12.8, 12.8, 12.8], "range": [2.4, 2.0, 1.7], "range_without_RPBE": [0.6, 0.5, 0.4]}}, "backward": {"rev-vdW-DF2_zero_point_change_to_the_top_eV": 0.0, "rev-vdW-DF2_prefactor_over_the_top_at_300_°C_per_s": "2.2e+12", "log10_rate_constant_per_s": {"rev-vdW-DF2": [2.5, 4.2, 5.4], "r²SCAN+rVV10": [1.2, 3.1, 4.5], "optB88-vdW": [3.2, 4.8, 5.9], "RPBE": [2.9, 4.5, 5.7], "range": [2.0, 1.7, 1.4], "range_without_RPBE": [2.0, 1.7, 1.4]}}}, "in_rev-vdW-DF2": {"apart": {"SiHCl*": "Si to 3 Ir; Cl to 1 Ir", "H*": "H to 1 Ir", "SiCl*": "Si to 3 Ir"}, "along_the_path": {"before": {"eV_against_the_top_on_the_structures_mesh": -0.16, "parting_Si1–H2_Å": 1.49, "bonded": "Si to 3 Ir; Cl to 1 Ir"}, "top": {"eV_against_the_top_on_the_structures_mesh": 0.0, "parting_Si1–H2_Å": 1.52, "bonded": "Si to 3 Ir"}, "after": {"eV_against_the_top_on_the_structures_mesh": -0.87, "parting_Si1–H2_Å": 2.37, "bonded": "Si to 3 Ir; H to 1 Ir"}}, "at_the_top": {"bonds_to_the_slab_Å": {"Si1–Ir(s)": [2.35, 2.35, 2.77]}, "own_bonds_Å": {"Si1–H2": 1.52, "Si1–Cl3": 2.07}, "bader_charge_e": 0.79, "bader_charges_e": {"Si1": 2.09, "H2": -0.59, "Cl3": -0.71}, "work_function_eV": {"clean": 5.75, "with_it": 5.77}, "d_band_centre_of_the_bonded_atoms_when_clean_eV": -2.13, "largest_move_of_a_slab_atom_Å": 0.1, "wavenumbers_cm-1": "68i 57 128 226 261 518 530 596 1971", "structure_Å": "Si1 0.00 0.00 1.91; H2 0.00 1.39 2.51; Cl3 0.00 -1.26 3.56; Ir(s) -1.42 -0.39 0.08; Ir(s) 1.42 -0.40 0.08; Ir(s) -0.01 2.03 0.02"}}, "run_times": ["a search for a fragment's poses with the learned potential PET-MAD (99 atoms): 181 s on 16 vCPUs (AMD EPYC).", "a search for a step's saddles with the learned potential PET-MAD (99 atoms): 3,152 s on 16 vCPUs (Intel Xeon).", "rev-vdW-DF2 search for a saddle and its ends in our DFT code, with the learned potential PET-MAD choosing the steps (99 atoms): 845 s on 16 vCPUs (Intel Xeon).", "rev-vdW-DF2 relaxation of a slab in our DFT code (96 atoms): 58 s on 16 vCPUs (AMD EPYC).", "rev-vdW-DF2 single point on a slab in our DFT code, with a search for lower electronic states, 3 runs (96 to 99 atoms): 30 to 798 s each on 16 vCPUs (AMD EPYC, Intel Xeon).", "r²SCAN+rVV10 single point on a slab in our DFT code, with a search for lower electronic states, 2 runs (96 to 99 atoms): 206 to 335 s each on 16 vCPUs (AMD EPYC).", "optB88-vdW single point on a slab in our DFT code, with a search for lower electronic states, 2 runs (96 to 99 atoms): 52 to 69 s each on 16 vCPUs (AMD EPYC).", "RPBE single point on a slab in our DFT code, with a search for lower electronic states, 2 runs (96 to 99 atoms): 39 to 110 s each on 16 vCPUs (AMD EPYC, Intel Xeon).", "searches for saddles and their ends with a learned potential, and not DFT (99 atoms): 15 s on one shared H100.", "rev-vdW-DF2 force constants of an adsorbate by finite differences in our DFT code (99 atoms): 676 s on 16 vCPUs (Intel Xeon)."]}